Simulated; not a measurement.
{"formula": "YCrF7", "space_group": "P2_1/c", "property": "band gap", "method": {"name": "HSE06, without phonons or spin–orbit coupling", "program": "dft", "known_error": "In our tests on 44 magnetic insulators of 3d metals, HSE06 missed the measured gap, mostly an edge of absorption, by 0.7 eV on average, and was usually too wide."}, "notes": ["Excitations within a partly filled d shell can absorb light far below this gap.", "The remaining notes are on the crystal's structure and ground state.", "r²SCAN+U can choose the wrong magnetic order, or give one to a crystal that really has none."], "caution": "The crystal's structure or ground state is in some doubt; see the notes after the results.", "values": {"band_gap_eV": 3.07, "gap_type": "direct", "valence_top_at": "Γ", "conduction_bottom_at": "Γ", "least_direct_gap_eV": 3.07, "sizes_of_the_largest_moments_within_atomic_spheres_μB": {"Cr": 1.63}}, "structure": {"cell": {"a": 8.657, "b": 5.402, "c": 11.533, "beta": 117.31}, "sites": [["Y", "4e", 0.1904, 0.2336, 0.2652], ["Cr", "4e", 0.2744, 0.7431, 0.0435], ["F", "4e", 0.0293, 0.597, 0.7255], ["F", "4e", 0.0414, 0.7405, 0.9534], ["F", "4e", 0.2569, 0.5538, 0.168], ["F", "4e", 0.2704, 0.0248, 0.1347], ["F", "4e", 0.2843, 0.0448, 0.4573], ["F", "4e", 0.2918, 0.5673, 0.4218], ["F", "4e", 0.4916, 0.2364, 0.3617]], "relaxed_in": "r²SCAN+U (U = 1 eV on Cr)", "starting_structure": "a guess, made by putting other elements into another crystal's structure, and relaxing or resizing it with learned potentials"}, "ground_state": {"method": "r²SCAN+U", "program": "dft", "energy_above_hull_meV_per_atom": 0, "band_gap_eV": 1.1, "magnetic_order": "ferromagnetic", "kind_of_order_is_decided_in_this_method": false}, "notes_on_the_results": {"notes": ["Both edges belong to the majority spin.", "The remaining notes are on the crystal's structure and ground state.", "The magnetic order is undecided, since the lowest states are too close to rank with confidence.", "The gap depends on the order: in r²SCAN+U and on the same k-points, another state, with opposed spins and no net moment, has a gap that is 0.17 eV wider."]}, "run_times": {"this_property": ["HSE06 single point with band energies (36 atoms, 18 k-points, bands at 8 k-points, spin-polarised): 3.4 min on 16 vCPUs (AMD EPYC)."]}}